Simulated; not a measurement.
{"formula": "W2MnRh9", "space_group": "P4/mmm", "property": "electric field gradients and quadrupole couplings", "method": {"name": "r²SCAN", "program": "dft", "known_error": "In our tests on 74 crystals, none a known magnet or with a U, 83 quadrupole couplings lay typically 10% from the measured ones, but small ones can be far off, and in four salts with nearly degenerate d orbitals Fe's Mössbauer splittings were mostly 1.6 to 3 times too large."}, "notes": ["The gradients are for atoms at rest. Vzz is the tensor's principal value of largest size. A coupling is the size of eQVzz/h, for the isotope's tabulated quadrupole moment Q (Stone, IAEA, INDC(NDS)-0833, 2021). A site's number counts its element's sites in the structure's order.", "Spin–orbit coupling is left out, which can move the gradients at and beside W. In our tests it moved some heavy elements' by next to nothing, and Bi's in Bi₂Se₃ by over half.", "We haven't compared a gradient at W with measurement, so the known error doesn't cover it.", "The gradients are those of the magnetic state, whose order, uneven filling of the orbitals or slight distortion can give a site a gradient or an asymmetry that the structure's symmetry forbids. Where it makes a site's atoms differ, the largest is given. An NQR line leaves out the hyperfine field of that order, which would split it.", "The remaining notes are on the crystal's structure and ground state.", "r²SCAN can give a metal moments that are too large, or that the real one lacks, and can choose the wrong order."], "caution": "Some of these results are doubtful; see the notes after them.", "values": {"sites": {"W": {"Vzz_1e21_V_per_m2": -0.04}, "Mn": {"Vzz_1e21_V_per_m2": 0.97, "asymmetry": 0.0, "Vzz_axis": "along c", "isotope": "55Mn", "quadrupole_coupling_size_MHz": 7.71, "highest_NQR_line_MHz": 2.31}, "Rh1": {"Vzz_1e21_V_per_m2": null}, "Rh2": {"Vzz_1e21_V_per_m2": -2.11, "asymmetry": 0.27}, "Rh3": {"Vzz_1e21_V_per_m2": -2.32, "asymmetry": 0.0}, "Rh4": {"Vzz_1e21_V_per_m2": -2.03, "asymmetry": 0.56}}}, "structure": {"cell": {"a": 3.831, "c": 11.461}, "sites": [["W", "2g", 0, 0, 0.3273], ["Mn", "1a", 0, 0, 0], ["Rh", "1c", 0.5, 0.5, 0], ["Rh", "2e", 0, 0.5, 0.5], ["Rh", "2h", 0.5, 0.5, 0.3354], ["Rh", "4i", 0, 0.5, 0.1713]], "relaxed_in": "r²SCAN", "starting_structure": "a calculated one from the Alexandria database"}, "ground_state": {"method": "r²SCAN", "program": "dft", "energy_above_hull_meV_per_atom": 2, "magnetic_order": "ferromagnetic", "kind_of_order_is_decided_in_this_method": false}, "notes_on_the_results": {"notes": ["In 10²¹ V/m², Vzz comes out as −0.52 (asymmetry 0.00) at Rh1. That isn't given as a value, since it changes much with the k-points.", "By Löwdin's projections, Mn's d orbitals hold 5.47 electrons, and dxy + dx²−y² − (dxz + dyz)/2 − dz² is −0.01, with z along the axis of Vzz. These counts move charge from anions to cations, so they compare only between sites with like neighbours, and to about 0.03 electron. A positive imbalance makes Vzz more positive, but uneven p orbitals, which aren't counted, often outweigh it.", "At W, Rh2, Rh3 and Rh4, a coarser mesh of k-points may change the gradient by up to a quarter, or by 0.04 × 10²¹ V/m² where it is small.", "At W the asymmetry comes out as 0.00. Only Vzz is given as a value, and it shows only that the gradient is near zero, since in a metal so small a one may be mostly the k-mesh's noise.", "The remaining notes are on the crystal's structure and ground state.", "The magnetic order is undecided, since the lowest states are too close to rank with confidence."]}, "run_times": {"this_property": ["r²SCAN single point with electric field gradients, 2 runs (12 atoms, spin-polarised): 35 s (486 k-points) and 52 s (1,152 k-points) on 16 vCPUs (AMD EPYC).", "r²SCAN single point (12 atoms, 648 k-points, spin-polarised): 34 s on 16 vCPUs (AMD EPYC).", "Together these used 32 vCPU-minutes."]}}